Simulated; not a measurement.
{"formula": "Cu2B2SeS3", "space_group": "C2", "property": "point defect", "of": {"defect": "Be on B's site"}, "method": {"name": "r²SCAN supercell at one k-point, searched from several starting structures in PBEsol, corrected for its size, and set against HSE06's band edges", "program": "VASP 6.6.1, with our DFT code for the band edges and the permittivity, and pydefect 0.10.1 for the correction", "known_error": "Twenty-four acceptors' levels were 0.26 eV from measured ones on average, and mostly too deep; formation energies were 0.5 eV off for Schottky and Frenkel pairs, nearly all in halides, and a like calculation of neutral oxygen vacancies was 0.8 eV off."}, "notes": ["Charges from +1 to −1 were calculated, in a supercell of 64 atoms whose images lie 10.2 Å apart. There, at one mean-value k-point, away from Γ, VASP relaxed seven defect structures with PBEsol, and then, with r²SCAN, the best at each charge that the defect held. A relaxation stops, often at its first step in the second functional, once it is predicted to gain under 4 meV more in the first or 8 meV in the second, and that gain is counted. One that runs out of steps may have up to 50 meV left. The size correction (after Kumagai and Oba) uses a static permittivity of 9.2 to 9.5 by axis.", "The remaining notes are on the crystal's structure and ground state.", "r²SCAN puts Cu's and Ag's filled d levels too high, so such a compound's gap is typically 0.6 to 1.1 eV too narrow, and can close."], "caution": "Some of these results are doubtful; see the notes after them.", "structure": {"cell": {"a": 10.436, "b": 5.014, "c": 5.116, "beta": 118.37}, "sites": [["Cu", "4c", 0.1335, 0, 0.8728], ["B", "4c", 0.1283, 0.5226, 0.3879], ["Se", "2a", 0, 0.3104, 0], ["S", "2b", 0, 0.7168, 0.5], ["S", "4c", 0.2499, 0.7674, 0.3059]], "relaxed_in": "r²SCAN", "starting_structure": "a calculated one from the Open Quantum Materials Database"}, "values": {"host_band_gap_eV": 2.57, "stable_charges": [0, -1], "transition_levels": [{"charges": "0/-1", "above_valence_band_eV": 0.09, "below_conduction_band_eV": 2.48, "kind": "shallow acceptor"}], "formation_energy_with_fermi_level_at_valence_band_top_eV": {"0": 0.86, "-1": 0.95}, "formation_energy_with_fermi_level_in_mid_gap_eV": -0.34, "growth_for_these_energies": {"favours_the_defect": "most", "chemical_potentials_from_elements_at_0_K_eV": {"Be": -1.78, "B": -0.3}, "in_equilibrium_with": ["the phases into which the crystal would decompose, in its place", "solid BS from our own calculations", "solid BeS from the Materials Project"]}}, "ground_state": {"method": "r²SCAN", "program": "our DFT code", "energy_above_hull_meV_per_atom": 21, "magnetic_order": "none"}, "notes_on_the_results": {"notes": ["Aligned by the mean electrostatic potential, HSE06's valence-band top lies 0.67 eV below r²SCAN's, and its conduction-band bottom 0.08 eV above r²SCAN's, whose gap is 1.82 eV with the supercell's settings. Unless it is said below, a deep level stays put while those edges move, so its depth changes by that edge's shift.", "The level (0/−1) is shallow: no deeper state of its hole was found by a search that began in PBEsol, and a hydrogen-like model with a calculated band mass of 0.57 free-electron masses binds it by roughly 0.089 eV.", "At a charge of −1, it has 3 S at 2.07 Å and 1 Se at 2.18 Å, where B had 3 S at 1.95 Å and 1 Se at 2.08 Å.", "These energies put the crystal 21 meV per atom above its competing phases of other formulas, which is within the functional's error, so it is taken as level with them, which narrows the chemical potentials' range or fixes them.", "With the Fermi level less than 1.62 eV below the conduction-band bottom its energy is below zero, so it would form until it had pushed the Fermi level back.", "Only the nearest neighbours are listed, so longer bonds may be left out. HSE06 often makes so wide a gap too narrow, by a few tenths of an eV or, in the widest, by over 2 eV, so levels may lie further from one edge or both than is given, and one just inside the true gap may be missed. The edges' error also passes into the formation energies of charged states, and of those with a shallow or localised carrier."]}, "run_times": {"this_property": ["Our DFT code, r²SCAN single point (8 atoms, 75 k-points): 9 s on 4 vCPUs (AMD EPYC).", "Our DFT code, HSE06 single point with band energies (8 atoms, 75 k-points, bands at 3 k-points): 45 s on 16 vCPUs (AMD EPYC).", "Our DFT code, r²SCAN single point with band energies (8 atoms, 180 k-points, bands at 4 k-points): 15 s on 4 vCPUs (AMD EPYC).", "Our DFT code, r²SCAN DFPT Γ-point phonons, permittivity and Born charges with their ground state (8 atoms, 128 k-points, further k-points of its own for the field's response): 28 s on 16 vCPUs (AMD EPYC).", "pydefect, finite-size charge corrections, 6 runs: 2 to 3 s each on 4 vCPUs (AMD EPYC), summing to 17 s.", "Its runs, timed or not, include those on the perfect crystal, and any on an element, but not those behind its hull of competing phases."]}}